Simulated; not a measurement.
{"formula": "Mn3Cr(PO4)6", "space_group": "R3", "property": "relaxed structure and formation energy", "method": {"name": "r²SCAN+U (U = 1.7 eV on Mn and 1 eV on Cr)", "program": "dft", "known_error": "On oxides and halides with a U in our tests, it missed measured formation enthalpies by 0.03 eV per atom and volumes by 1% on average. Its competing phases and elements may have used one too. Put on one zero, their energies agreed within 0.13 meV per atom in nine of ten, but about one magnetic run in fifty ended in another state."}, "notes": ["A learned potential took the relaxation's first steps, and DFT finished it. No distortion of lower symmetry was looked for, except any that an order of spins or orbitals brings, so the crystal may be unstable against one.", "The hull is built from a list of measured and predicted phases of these elements, in the same method. Most of those were relaxed by a learned potential and then loosely by DFT, which in a few left the potential's cell as it was.", "The energies of the metals with a U, and of O₂, F₂ and Cl₂, each have a shift that is fitted to measured formation enthalpies.", "A label such as Mn1 counts that element's sites, in the structure's order.", "The formation energy is relative to Mn's fitted energy, Cr's fitted energy, black P (measured enthalpies usually start from red P or else from white P, which lies higher) and O₂'s fitted energy.", "In our tests on oxides, the gap in r²SCAN with a U missed measured ones by 0.5 eV on average, and was about as often too wide as too narrow.", "r²SCAN+U can choose the wrong magnetic order, or give one to a crystal that really has none."], "caution": "Some of these results are doubtful; see the notes after them.", "structure": {"cell": {"a": 8.093, "c": 21.355}, "sites": [["Mn", "3a", 0, 0, 0], ["Mn", "3a", 0, 0, 0.2152], ["Mn", "3a", 0, 0, 0.5082], ["Cr", "3a", 0, 0, 0.7213], ["P", "9b", 0.0004, 0.7216, 0.1116], ["P", "9b", 0.002, 0.2859, 0.6091], ["O", "9b", -0.0001, 0.8089, 0.0488], ["O", "9b", 0.0313, 0.1983, 0.9484], ["O", "9b", 0.0857, 0.2179, 0.5573], ["O", "9b", 0.0927, 0.2234, 0.265], ["O", "9b", 0.1474, 0.4818, 0.3381], ["O", "9b", 0.1621, 0.6839, 0.4371], ["O", "9b", 0.1983, 0.7519, 0.1234], ["O", "9b", 0.202, 0.7528, 0.8309]], "relaxed_in": "r²SCAN+U (U = 1.7 eV on Mn and 1 eV on Cr)", "before_relaxation": {"source": "a calculated one from the Alexandria database", "space_group": "R3", "cell": {"a": 8.271, "c": 21.777}, "sites": [["Mn", "3a", 0, 0, 0], ["Mn", "3a", 0, 0, 0.2132], ["Mn", "3a", 0, 0, 0.5068], ["Cr", "3a", 0, 0, 0.7189], ["P", "9b", 0.0007, 0.7187, 0.1101], ["P", "9b", 0.0019, 0.2861, 0.6085], ["O", "9b", 0.0058, 0.81, 0.0478], ["O", "9b", 0.0284, 0.1971, 0.9468], ["O", "9b", 0.0834, 0.2189, 0.5566], ["O", "9b", 0.0889, 0.2234, 0.2634], ["O", "9b", 0.1437, 0.4735, 0.3366], ["O", "9b", 0.1587, 0.6837, 0.4379], ["O", "9b", 0.1984, 0.7529, 0.1218], ["O", "9b", 0.1987, 0.748, 0.8288]]}}, "values": {"formation_energy_eV_per_atom": -2.103, "energy_above_hull_meV_per_atom": 69, "band_gap_eV": 0.41, "gap_is_direct": false, "least_direct_gap_eV": 0.44, "density_g_per_cm3": 3.24, "volume_Å3_per_atom": 11.88, "magnetic_order": "ferromagnetic", "kind_of_order_is_decided_in_this_method": false, "net_moment_μB_per_formula_unit": 9.0, "dimensions_of_bonding": 3, "is_polar": true, "nearest_neighbours_Å": {"P–O": 1.51, "Cr–O": 1.8, "Mn–O": 1.86}, "neighbours": {"Mn1 and Mn3": "6 O at 1.86 to 1.91 Å [MnO₆ octahedron, angles 85 to 95°]", "Mn2": "6 O (3 at 1.88 and 3 at 1.90 Å) [MnO₆ octahedron]", "Cr": "6 O (3 at 1.80 and 3 at 1.84 Å) [CrO₆ octahedron]", "P1 and P2": "4 O at 1.51 to 1.56 Å", "O1, O2, O3, O4, O7 and O8": "1 P at 1.51 to 1.54 Å and 1 Mn at 1.86 to 1.91 Å (P–O–Mn 135 to 152°)", "O5 and O6": "1 P at 1.55 to 1.56 Å and 1 Cr at 1.80 to 1.84 Å (P–O–Cr 143 to 157°)"}, "lowest_mixture_of_other_formulas": [{"formula": "MnP2O7", "space_group": "P-1", "share_of_atoms": 0.588, "formation_energy_eV_per_atom": -2.249, "structure_is_from": "the Materials Project"}, {"formula": "MnPO4", "space_group": "P2_1/c", "share_of_atoms": 0.176, "formation_energy_eV_per_atom": -2.34, "structure_is_by_analogy": true}, {"formula": "CrPO4", "space_group": "Imma", "share_of_atoms": 0.176, "formation_energy_eV_per_atom": -2.47, "structure_is_from": "the Materials Project"}, {"formula": "O2", "share_of_atoms": 0.059}], "energy_above_that_mixture_meV_per_atom": 69}, "notes_on_the_results": {"notes": ["Through its 6 O, each Mn shares corners with 6 P. Through its 6 O, Cr shares corners with 6 P. Through its 4 O, each P shares corners with 3 Mn and 1 Cr.", "No other structure of this formula was found to lie lower.", "The magnetic order is undecided, since the lowest states are too close to rank with confidence.", "Occupations of the d shells' natural orbitals, out of 1 for each spin, with U = 1 eV on Cr and 1.7 eV on Mn: Mn1, majority 0.99, 0.98 × 2, 0.44 × 2 and minority 0.30 × 2, 0.14 × 3; Mn2, majority 0.99 × 3, 0.46 × 2 and minority 0.30 × 2, 0.13, 0.12 × 2; Mn3, majority 0.99 × 3, 0.46 × 2 and minority 0.30 × 2, 0.13, 0.12 × 2; Cr, majority 0.58, 0.56 × 2, 0.41 × 2 and minority 0.38 × 2, 0.31 × 2, 0.30.", "The electrons with a U may settle in several states, and this is the lowest that a search found in this cell.", "The band gap is indirect, from a point near k = (0.55, −0.35, 0.52) to a point near k = (0.02, 0.02, 0.11). Both edges of the gap belong to the majority spin. The least direct gap within one spin lies at a point near k = (0, 0.39, 0.67). Here k is in the reciprocal axes of the conventional cell."]}, "run_times": {"relaxation_and_ground_state": ["The learned potential PET-OMat, first guess at the structure, which DFT may not use (34 atoms): 13 s on 4 vCPUs (AMD EPYC).", "r²SCAN+U single point, 36 runs (spin-polarised): from 14 s (34 atoms, 3×3×3 k-mesh) to 3.9 min (68 atoms, 64 k-points) on 16 vCPUs, summing to 30 min.", "r²SCAN+U single point, 7 runs (34 atoms, 16 k-points, spin-polarised, light settings): 20 to 49 s each on 4 vCPUs (AMD EPYC), summing to 4.3 min.", "r²SCAN+U search for the lowest filling of the orbitals, 2 runs (34 atoms, 9 k-points, spin-polarised, light settings): 37 s to 5.7 min each on 4 vCPUs (AMD EPYC).", "r²SCAN+U relaxation, 6 runs (spin-polarised): from 97 s (34 atoms, 100 k-points, 9 steps) to 3.8 min (68 atoms, 24 k-points, 6 steps) on 16 vCPUs (AMD EPYC), summing to 15 min.", "r²SCAN+U single point, 17 runs (light settings): from 29 s (34 atoms, 4×4×4 k-mesh) to 17 min (68 atoms, 32 k-points, spin-polarised) on 16 vCPUs, summing to 94 min.", "r²SCAN+U single point with band energies, 3 runs (34 atoms, 128 k-points, spin-polarised): from 48 s (bands at 26 k-points) to 78 s (bands at 72 k-points) on 16 vCPUs (AMD EPYC), summing to 3.2 min.", "Together these used 39 vCPU-hours."]}}